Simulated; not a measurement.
{"layers_of": "O", "formula": "O", "series": "Only the coverage changes.", "face": "Ru(10-15)", "about": "Part of a network of reactions for the thermal atomic layer deposition of Ru on itself. The slab was cut from the crystal at rev-vdW-DF2's lattice (a = 2.711, c = 4.276 Å), and is 7.2 Å thick, with its lowest 50% of atoms held. It has narrow (0001) terraces, between steps of both close-packed sorts. In rev-vdW-DF2's tests of this slab with Cl, CO and an adatom, a finer k-mesh than the energies' moved an energy of adsorption by up to 0.01 eV (0.6%), a wider cell (where the site was the same) by 0.01 eV (0.6%), and more held layers by 0.13 eV (7.0%), where the percentages are of those energies' mean size.", "method": "Plane-wave PAW DFT in our DFT code. rev-vdW-DF2 made the structures and vibrations, from starts that learned potentials proposed, and r²SCAN+rVV10, optB88-vdW and RPBE are single points on those structures. optB88-vdW is close kin to rev-vdW-DF2, so their agreement shows little. RPBE has no dispersion, so it binds large fragments too weakly, to the slab and to each other. A star marks what is adsorbed. Energies are electronic, with no zero-point energy unless they say so. PET-MAD ran with D3 dispersion. The slab is Ru80, with its lowest 40 atoms held, in a cell of 1.35 nm² by 22.5 Å, with a dipole correction. Its k-mesh is 2×2 shifted for structures and 3×3 for energies, which are extrapolated from a Gaussian smearing of 0.2 eV. Each energy had a search for lower electronic states. rev-vdW-DF2's also tested for a magnet, and the other methods have spin only where it found one. Each layer is the lowest that was found with every copy whole and touching the slab, and with no atom of the slab over about 1.8 Å from its site. It has to repeat with the cell, so an order that doesn't fit is missed. Copies may not come within bonding distance, of about 1.25 single bonds, except by metal, Si or B atoms, or as bare P. Nothing here tests a layer against breaking up, or against a compound of the film.", "known_errors": ["Against 9 binding energies of H, O and small molecules on Ru, Rh and Ir, derived from measurements, the mean absolute error was 0.33 eV (29% of the mean size) in rev-vdW-DF2, 0.49 (43%) in r²SCAN+rVV10, 0.33 (29%) in optB88-vdW and 0.29 (25%) in RPBE. In rev-vdW-DF2, all of them were too strong. RPBE's error is mostly that of NH₃ and two alkanes, which it binds too weakly or not at all. In rev-vdW-DF2, 7 differences between them of over 0.2 eV (0.61 on average) were 25% off, and 100% had the right sign. So rev-vdW-DF2 missed our pass mark (0.2 eV and 25%, with differences under 50% off and 85% right in sign). Trends between faces are barely tested. No measured case had a halogen, a precursor or a large ligand, or was on Mo or a compound.", "Against the 7 densest layers seen in vacuum on Ru and Rh, the mean absolute error was 0.10 of a layer (17% of the mean size) in rev-vdW-DF2, 0.14 (23%) in r²SCAN+rVV10, 0.10 (17%) in optB88-vdW and 0.08 (14%) in RPBE. Ours end where one more molecule binds by under 30 kT, partly at assumed temperatures, and Cl's and Br's were 56% and 31% too dense in rev-vdW-DF2, though slow sticking may limit the measured ones. Against 2 measured falls of binding with coverage on Ru, the mean absolute error was 0.18 eV (41% of the mean size) in rev-vdW-DF2, 0.15 (34%) in r²SCAN+rVV10, 0.18 (40%) in optB88-vdW and 0.07 (16%) in RPBE. So rev-vdW-DF2 met our pass mark (20% in the layers, and 0.2 eV and 50% in the falls). No measured case was of a large ligand, or on Mo or a compound.", "For 42 random fragments and faces, a search twice as long from another seed differed by 0.010 eV a copy on average over 216 counts (4% of their mean change with coverage), and 0.24 at worst, where no atom of the slab had moved by over 0.8 Å. Where one had, it was 0.037 eV a copy on average over 69 counts (11% of their mean change with coverage), and 0.23 at worst.", "In 54 random cases with no spin in the narrower cells, VASP's r²SCAN+rVV10 gave the changes in a copy's mean energy with coverage within 0.011 eV of this program's on average (2.4% of their mean size), and 0.05 eV at worst."], "search": "At each count the learned potential PET-MAD began 64 to 128 relaxations, of ordered and random arrangements and of changes to the lowest. Another learned potential also ranked the lowest, with short anneals. DFT relaxed up to 4 of each count, and a lower one may exist.", "reaction": "½ O2(g) → O*", "how_to_read": "A further copy's energy is the mean for those added since the row before. Structures have z from the clean slab's highest atom. Only the last listed copy vibrates, with everything else still, and it needn't be a typical one.", "clean_face_in_rev-vdW-DF2": {"sides_Å": [[12.57, 0.0], [-1.17, 10.78]], "repeats_of_its_smallest_cell": 4, "work_function_eV": 4.87, "highest_atoms_Å": "Ru 11.09 9.38 -2.29; Ru 11.38 6.69 -2.30; Ru 11.67 3.99 -2.30; Ru 11.97 1.30 -2.30; Ru 3.05 8.51 -1.58; Ru 3.34 5.82 -1.58; Ru 3.63 3.12 -1.58; Ru 3.93 0.43 -1.58; Ru 9.04 7.80 -1.49; Ru 9.34 5.10 -1.49; Ru 9.63 2.41 -1.49; Ru 8.75 10.49 -1.49; Ru 0.99 6.92 -0.91; Ru 1.29 4.23 -0.91; Ru 1.58 1.53 -0.91; Ru 0.70 9.62 -0.91; Ru 6.67 8.90 -0.76; Ru 6.97 6.21 -0.76; Ru 7.26 3.52 -0.76; Ru 7.55 0.82 -0.76; Ru 11.30 8.04 -0.15; Ru 11.60 5.35 -0.15; Ru 11.89 2.65 -0.15; Ru 11.01 10.74 -0.15; Ru 4.74 7.33 0.00; Ru 5.03 4.64 0.00; Ru 5.32 1.94 0.00; Ru 4.44 10.03 0.00"}, "layers": [{"copies": 1, "per_nm²": 0.7, "each_further_copy_eV": {"rev-vdW-DF2": -3.2, "r²SCAN+rVV10": -3.31, "optB88-vdW": -3.21, "RPBE": -2.82, "range": "0.49 eV, 16% of their mean size (0.11 eV without RPBE)", "signs": "agree"}, "in_rev-vdW-DF2": {"copies_by_their_bonds": {"O to 2 Ru": 1}, "bonds_to_the_slab_Å": {"O–Ru": "1.89"}, "mean_bader_charge_e": -0.82, "work_function_eV": 5.07, "largest_move_of_a_slab_atom_Å": 0.1, "the_last_copy's_wavenumbers_cm-1": "173 419 554", "structure_Å": "O 4.39 8.66 1.28"}}, {"copies": 4, "per_nm²": 3.0, "each_further_copy_eV": {"rev-vdW-DF2": -3.08, "r²SCAN+rVV10": -3.18, "optB88-vdW": -3.09, "RPBE": -2.64, "range": "0.54 eV, 18% of their mean size (0.10 eV without RPBE)", "signs": "agree"}, "mean_of_all_copies_eV": {"rev-vdW-DF2": -3.11, "r²SCAN+rVV10": -3.21, "optB88-vdW": -3.12, "RPBE": -2.69}, "in_rev-vdW-DF2": {"copies_by_their_bonds": {"O to 3 Ru": 2, "O to 2 Ru": 2}, "bonds_to_the_slab_Å": {"O–Ru": "1.89 to 2.02"}, "to_the_nearest_other_copy_Å": "4.92", "mean_bader_charge_e": -0.84, "work_function_eV": 5.48, "largest_move_of_a_slab_atom_Å": 0.12, "the_last_copy_is_bonded": "O to 3 Ru", "the_last_copy's_wavenumbers_cm-1": "340 358 470", "structure_Å": "O 12.44 6.80 0.78; O 4.98 3.27 1.30; O 4.39 8.66 1.30; O 13.02 1.41 0.78"}}, {"copies": 8, "per_nm²": 5.9, "each_further_copy_eV": {"rev-vdW-DF2": -2.48, "r²SCAN+rVV10": -2.58, "optB88-vdW": -2.49, "RPBE": -1.95, "range": "0.63 eV, 27% of their mean size (0.10 eV without RPBE)", "signs": "agree"}, "mean_of_all_copies_eV": {"rev-vdW-DF2": -2.79, "r²SCAN+rVV10": -2.9, "optB88-vdW": -2.8, "RPBE": -2.32}, "in_rev-vdW-DF2": {"copies_by_their_bonds": {"O to 3 Ru": 4, "O to 2 Ru": 4}, "bonds_to_the_slab_Å": {"O–Ru": "1.89 to 2.04"}, "to_the_nearest_other_copy_Å": "2.96 to 3.81", "mean_bader_charge_e": -0.83, "work_function_eV": 5.76, "largest_move_of_a_slab_atom_Å": 0.15, "the_last_copy_is_bonded": "O to 3 Ru", "the_last_copy's_wavenumbers_cm-1": "348 383 456", "structure_Å": "O 1.87 8.37 0.01; O 2.45 2.98 0.01; O 4.51 8.66 1.32; O 5.10 3.27 1.32; O 10.85 9.35 1.23; O 11.44 3.96 1.23; O 9.39 1.01 -0.06; O 8.81 6.40 -0.06"}}, {"copies": 12, "per_nm²": 8.9, "each_further_copy_eV": {"rev-vdW-DF2": -2.18, "r²SCAN+rVV10": -2.22, "optB88-vdW": -2.16, "RPBE": -1.69, "range": "0.53 eV, 26% of their mean size (0.06 eV without RPBE)", "signs": "agree"}, "mean_of_all_copies_eV": {"rev-vdW-DF2": -2.59, "r²SCAN+rVV10": -2.67, "optB88-vdW": -2.59, "RPBE": -2.11}, "in_rev-vdW-DF2": {"copies_by_their_bonds": {"O to 3 Ru": 8, "O to 2 Ru": 4}, "bonds_to_the_slab_Å": {"O–Ru": "1.91 to 2.02"}, "to_the_nearest_other_copy_Å": "2.71", "mean_bader_charge_e": -0.78, "work_function_eV": 6.38, "largest_move_of_a_slab_atom_Å": 0.13, "the_last_copy_is_bonded": "O to 3 Ru", "the_last_copy's_wavenumbers_cm-1": "396 440 485", "structure_Å": "O 0.10 6.83 0.82; O -0.19 9.52 0.82; O 0.39 4.13 0.82; O 0.69 1.44 0.82; O 4.37 8.66 1.46; O 5.25 0.57 1.46; O 4.67 5.96 1.46; O 4.96 3.26 1.46; O 8.72 6.40 0.01; O 8.43 9.09 0.01; O 9.01 3.70 0.01; O 9.30 1.01 0.01"}}, {"copies": 16, "per_nm²": 11.8, "each_further_copy_eV": {"rev-vdW-DF2": -1.93, "r²SCAN+rVV10": -2.02, "optB88-vdW": -1.95, "RPBE": -1.37, "range": "0.65 eV, 36% of their mean size (0.09 eV without RPBE)", "signs": "agree"}, "mean_of_all_copies_eV": {"rev-vdW-DF2": -2.42, "r²SCAN+rVV10": -2.51, "optB88-vdW": -2.43, "RPBE": -1.92}, "in_rev-vdW-DF2": {"copies_by_their_bonds": {"O to 3 Ru": 12, "O to 2 Ru": 4}, "bonds_to_the_slab_Å": {"O–Ru": "1.85 to 2.07"}, "to_the_nearest_other_copy_Å": "2.53 to 2.91", "mean_bader_charge_e": -0.77, "work_function_eV": 6.55, "largest_move_of_a_slab_atom_Å": 0.3, "the_last_copy_is_bonded": "O to 2 Ru", "the_last_copy's_wavenumbers_cm-1": "181 446 587", "structure_Å": "O 6.08 6.16 1.20; O 6.69 0.68 1.19; O 2.00 8.38 0.09; O 2.84 0.35 0.05; O 2.25 5.62 0.11; O 8.45 9.09 0.00; O 8.77 6.41 -0.04; O 9.43 1.02 -0.04; O 6.31 3.41 1.22; O 3.98 3.15 0.27; O 11.24 6.67 1.39; O 10.92 9.41 1.40; O 9.04 3.71 -0.01; O 13.05 1.41 0.96; O 11.66 3.94 1.42; O 4.58 8.68 1.40"}}, {"copies": 18, "per_nm²": 13.3, "each_further_copy_eV": {"rev-vdW-DF2": -1.49, "r²SCAN+rVV10": -1.52, "optB88-vdW": -1.49, "RPBE": -0.97, "range": "0.55 eV, 40% of their mean size (0.03 eV without RPBE)", "signs": "agree"}, "mean_of_all_copies_eV": {"rev-vdW-DF2": -2.32, "r²SCAN+rVV10": -2.4, "optB88-vdW": -2.33, "RPBE": -1.82}, "in_rev-vdW-DF2": {"copies_by_their_bonds": {"O to 3 Ru": 13, "O to 2 Ru": 5}, "bonds_to_the_slab_Å": {"O–Ru": "1.85 to 2.06"}, "to_the_nearest_other_copy_Å": "2.58 to 2.94", "mean_bader_charge_e": -0.75, "work_function_eV": 6.83, "largest_move_of_a_slab_atom_Å": 0.28, "the_last_copy_is_bonded": "O to 3 Ru", "the_last_copy's_wavenumbers_cm-1": "401 435 497", "structure_Å": "O 2.86 0.32 0.06; O 2.29 5.75 0.06; O 9.14 3.72 -0.01; O 6.58 7.47 0.80; O 6.28 10.29 0.80; O 8.83 6.39 -0.03; O 9.41 1.04 -0.03; O 4.09 8.63 1.49; O 11.96 1.31 1.44; O 1.96 8.37 0.05; O 12.73 4.11 1.02; O 8.69 9.12 -0.03; O 12.13 9.50 1.01; O 11.38 6.68 1.43; O 5.15 0.75 1.47; O 4.61 5.76 1.47; O 6.37 3.41 1.21; O 2.60 2.99 0.10"}}, {"copies": 20, "per_nm²": 14.8, "each_further_copy_eV": {"rev-vdW-DF2": -1.31, "r²SCAN+rVV10": -1.35, "optB88-vdW": -1.32, "RPBE": -0.72, "range": "0.63 eV, 54% of their mean size (0.04 eV without RPBE)", "signs": "agree"}, "mean_of_all_copies_eV": {"rev-vdW-DF2": -2.22, "r²SCAN+rVV10": -2.3, "optB88-vdW": -2.22, "RPBE": -1.71}, "in_rev-vdW-DF2": {"copies_by_their_bonds": {"O to 3 Ru": 14, "O to 2 Ru": 6}, "bonds_to_the_slab_Å": {"O–Ru": "1.84 to 2.04"}, "to_the_nearest_other_copy_Å": "2.49 to 2.79", "mean_bader_charge_e": -0.73, "work_function_eV": 6.89, "largest_move_of_a_slab_atom_Å": 0.33, "the_last_copy_is_bonded": "O to 3 Ru", "the_last_copy's_wavenumbers_cm-1": "446 472 532", "structure_Å": "O 9.49 1.02 -0.04; O 8.60 9.11 -0.04; O 9.29 3.74 -0.02; O 1.56 0.16 0.74; O 2.51 2.94 0.02; O 11.41 6.63 1.46; O 1.90 8.43 0.04; O 2.25 5.75 0.07; O 8.90 6.42 -0.04; O 4.01 0.44 0.52; O 4.63 3.13 1.47; O 4.01 8.71 1.47; O 4.31 5.91 1.53; O 12.73 4.11 0.98; O 11.76 1.40 1.42; O 10.78 9.30 1.32; O 6.84 4.83 0.77; O 7.15 2.13 0.80; O 6.53 7.52 0.76; O 6.26 10.22 0.79"}}, {"copies": 24, "per_nm²": 17.7, "each_further_copy_eV": {"rev-vdW-DF2": -1.09, "r²SCAN+rVV10": -1.08, "optB88-vdW": -1.22, "RPBE": -0.65, "range": "0.57 eV, 56% of their mean size (0.14 eV without RPBE)", "signs": "agree"}, "mean_of_all_copies_eV": {"rev-vdW-DF2": -2.03, "r²SCAN+rVV10": -2.09, "optB88-vdW": -2.06, "RPBE": -1.53}, "in_rev-vdW-DF2": {"copies_by_their_bonds": {"O to 2 Ru": 12, "O to 3 Ru": 8, "O to 4 Ru": 4}, "bonds_to_the_slab_Å": {"O–Ru": "1.88 to 2.08"}, "to_the_nearest_other_copy_Å": "2.64 to 2.71", "mean_bader_charge_e": -0.73, "work_function_eV": 7.48, "largest_move_of_a_slab_atom_Å": 0.65, "the_last_copy_is_bonded": "O to 2 Ru", "the_last_copy's_wavenumbers_cm-1": "255 539 549", "structure_Å": "O 2.98 4.41 -0.40; O 9.78 2.42 0.36; O 9.48 5.12 0.36; O 10.82 9.35 1.80; O 3.25 1.71 -0.26; O 11.70 1.27 1.80; O 2.66 7.10 -0.26; O 2.39 9.80 -0.40; O 1.34 0.14 0.87; O 4.96 0.52 1.65; O 6.83 4.83 0.73; O 8.90 10.51 0.36; O 4.66 3.25 1.65; O 1.05 2.84 0.87; O 6.24 10.22 0.73; O 0.76 5.53 0.87; O 4.37 5.91 1.65; O 11.41 3.96 1.80; O 4.08 8.64 1.65; O 7.13 2.14 0.74; O 0.46 8.23 0.87; O 11.12 6.66 1.80; O 6.54 7.53 0.74; O 9.19 7.81 0.36"}}, {"copies": 28, "per_nm²": 20.7, "mean_of_all_copies_eV": {"rev-vdW-DF2": -1.79, "r²SCAN+rVV10": -1.86, "optB88-vdW": -1.85, "RPBE": -1.3}, "in_rev-vdW-DF2": {"copies_by_their_bonds": {"O to 3 Ru": 13, "O to 2 Ru": 10, "O to 4 Ru": 5}, "bonds_to_the_slab_Å": {"O–Ru": "1.78 to 2.17"}, "to_the_nearest_other_copy_Å": "2.22 to 2.76", "copies_under_a_slab_atom": 7, "mean_bader_charge_e": -0.76, "work_function_eV": 6.73, "largest_move_of_a_slab_atom_Å": 1.41, "the_last_copy_is_bonded": "O to 3 Ru", "the_last_copy's_wavenumbers_cm-1": "356 454 570", "structure_Å": "O 6.06 6.11 1.54; O 6.68 0.69 1.52; O 7.46 7.66 -0.24; O 7.25 10.23 -0.21; O 2.80 9.87 -0.06; O 3.69 5.83 2.22; O 4.33 0.49 2.24; O 3.06 7.12 -0.16; O 9.58 8.02 0.27; O 9.41 10.78 0.33; O 8.06 5.00 -0.13; O 8.32 2.19 -0.12; O 0.78 8.24 0.80; O 3.37 4.45 -0.07; O 3.78 1.77 -0.16; O 11.16 9.13 2.03; O 6.43 3.43 1.58; O 10.52 3.24 0.18; O 11.21 6.51 1.50; O 0.76 5.53 0.54; O 1.59 0.14 0.80; O 4.03 3.15 2.25; O 11.91 1.20 2.42; O 12.44 1.36 -0.46; O 11.55 4.11 2.19; O 1.29 2.90 0.87; O 3.37 8.52 2.32; O 5.77 8.77 1.65"}}, {"copies": 29, "per_nm²": 21.4, "mean_of_all_copies_eV": {"rev-vdW-DF2": -1.77, "r²SCAN+rVV10": -1.83, "optB88-vdW": -1.82, "RPBE": -1.27}, "in_rev-vdW-DF2": {"copies_by_their_bonds": {"O to 3 Ru": 12, "O to 2 Ru": 12, "O to 4 Ru": 5}, "bonds_to_the_slab_Å": {"O–Ru": "1.78 to 2.15"}, "to_the_nearest_other_copy_Å": "2.29 to 2.84", "copies_under_a_slab_atom": 7, "mean_bader_charge_e": -0.75, "work_function_eV": 6.76, "largest_move_of_a_slab_atom_Å": 1.44, "the_last_copy_is_bonded": "O to 2 Ru", "the_last_copy's_wavenumbers_cm-1": "244 481 668", "structure_Å": "O 5.99 6.13 1.54; O 6.61 0.72 1.49; O 7.45 7.63 -0.25; O 7.24 10.29 -0.21; O 2.80 9.88 -0.08; O 3.65 5.87 2.26; O 4.29 0.50 2.24; O 3.05 7.14 -0.19; O 9.66 7.90 0.29; O 9.50 10.57 0.27; O 7.75 4.94 -0.24; O 8.10 2.29 -0.22; O 0.87 8.29 0.83; O 3.37 4.44 -0.07; O 3.76 1.75 -0.12; O 11.22 9.21 2.11; O 6.37 3.46 1.71; O 10.37 2.49 0.27; O 11.59 6.71 1.78; O 1.16 5.57 0.83; O 1.59 0.13 0.78; O 3.94 3.18 2.38; O 12.03 1.31 2.32; O 12.45 1.36 -0.49; O 11.76 4.19 2.11; O 1.30 2.90 0.79; O 3.34 8.55 2.35; O 5.75 8.80 1.68; O 9.96 5.14 0.30"}}], "denser_layers": "With 30 copies PET-MAD's relaxations left no such layer: two copies came within bonding distance (24 starts); one of the slab's atoms left its site (8 starts). DFT didn't try that count. So the last row is where the search ended, and a real layer may saturate before or after it.", "unevenness": "In rev-vdW-DF2 these counts lie above patches of a thinner and a denser layer: 28 (0.63 eV a cell). Either the copies gather into islands, or the denser layer rebuilds the face, or the cell or the search missed a lower arrangement.", "whether_the_methods_agree_on_further_copies": {"margin_eV": 0.05, "on_each_member's_sign": {"agree": 8, "disagree": 0}, "on_each_pair's_order": {"agree": 28, "disagree": 0}}, "doubts": ["Some of these results are doubtful; see the notes after them."], "notes_on_the_results": {"doubts": ["With 28, 29 in the cell, atoms of the slab move by up to 1.4 Å, which the listed structures don't show. So those energies include a lifting of atoms or a rebuilding of the face, which wasn't searched for itself. They can lie several eV a cell above the lowest, so no further copy's energy is listed between such a row and the next."]}, "run_times": ["a search for a fragment's layers with the learned potential PET-MAD (112 atoms): 3,385 s on 16 vCPUs (AMD EPYC).", "anneals by molecular dynamics, and relaxations with a learned potential, and not DFT, 10 runs (81 to 109 atoms): 90 to 171 s each on one shared H100.", "relaxations with a learned potential, and not DFT, 10 runs (81 to 109 atoms): 1 to 2 s each on one shared H100.", "rev-vdW-DF2 relaxation of a slab in our DFT code, 36 runs (80 to 109 atoms): 45 to 239 s each on 16 vCPUs (AMD EPYC).", "rev-vdW-DF2 single point on a slab in our DFT code, with a search for lower electronic states, 12 runs (80 to 109 atoms): 29 to 970 s each on 16 vCPUs (AMD EPYC).", "r²SCAN+rVV10 single point on a slab in our DFT code, with a search for lower electronic states, 11 runs (80 to 109 atoms): 156 to 486 s each on 16 vCPUs (AMD EPYC).", "optB88-vdW single point on a slab in our DFT code, with a search for lower electronic states, 11 runs (80 to 109 atoms): 54 to 243 s each on 16 vCPUs (AMD EPYC, Intel Xeon).", "RPBE single point on a slab in our DFT code, with a search for lower electronic states, 11 runs (80 to 109 atoms): 37 to 116 s each on 16 vCPUs (AMD EPYC).", "rev-vdW-DF2 force constants of an adsorbate by finite differences in our DFT code, 10 runs (81 to 109 atoms): 174 to 242 s each on 16 vCPUs (AMD EPYC)."]}